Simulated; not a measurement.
{"formula": "Y2Ti2O7", "space_group": "Cmc2_1", "property": "infrared spectrum", "method": {"name": "r²SCAN, from the harmonic vibrations at Γ and the Born charges", "program": "dft", "known_error": "In our tests of r²SCAN on 200 measured infrared and Raman lines of 41 crystals, half of the frequencies were within 1.6% and nine in ten within 7%, soft ones worst, but no intensity was compared with a measurement."}, "notes": ["By symmetry, the optical modes are 11A2, seen in Raman spectra alone; and 21A1 + 10B1 + 21B2, seen in both Raman and infrared spectra.", "Only a few kinds of bond are examined in naming a mode's motion, so it may also stretch others.", "The lines are at their harmonic, transverse frequencies. Stability away from Γ wasn't calculated. Intensities are areas, averaged over directions and for a mole of the formula as it's written. A relative one has the largest as 100, and is null where symmetry forbids the line. Brackets give the direction of the field that is absorbed. Only the main shares of the kinetic energy are given.", "The remaining notes are on the crystal's structure and ground state.", "In a wide-gap oxide of Ti, V, Nb, Ta, Mo or W, the gap in r²SCAN is typically 0 to 15% below the measured edge of absorption, by our tests."], "caution": "The crystal's structure or ground state is in some doubt; see the notes after the results.", "values": {"infrared_active_lines": 52, "strongest_line_cm-1": 316, "its_intensity_km_per_mol": 1899, "total_intensity_km_per_mol": 13970, "highest_polar_longitudinal_frequency_cm-1": 897, "lines": [{"frequency_cm-1": 52, "symmetry": "B2 (∥ b)", "relative_intensity": 8, "raman_active": true, "kinetic_energy": "O 38%, Y 34%, Ti 28%"}, {"frequency_cm-1": 75, "symmetry": "B1 (∥ a)", "relative_intensity": 5, "raman_active": true, "kinetic_energy": "Y 67%, O 20%"}, {"frequency_cm-1": 76, "symmetry": "A1 (∥ c)", "relative_intensity": 1, "raman_active": true, "kinetic_energy": "Y 69%, Ti 16%, O 15%"}, {"frequency_cm-1": 90, "symmetry": "B2 (∥ b)", "relative_intensity": 14, "raman_active": true, "kinetic_energy": "Y 55%, O 28%, Ti 17%"}, {"frequency_cm-1": 93, "symmetry": "A2", "relative_intensity": null, "raman_active": true, "kinetic_energy": "Y 69%, Ti 16%"}, {"frequency_cm-1": 106, "symmetry": "A1 (∥ c)", "relative_intensity": 2, "raman_active": true, "kinetic_energy": "Y 84%"}, {"frequency_cm-1": 110, "symmetry": "A2", "relative_intensity": null, "raman_active": true, "kinetic_energy": "Y 81%"}, {"frequency_cm-1": 127, "symmetry": "A1 (∥ c)", "relative_intensity": 0, "raman_active": true, "kinetic_energy": "Y 80%"}, {"frequency_cm-1": 143, "symmetry": "A2", "relative_intensity": null, "raman_active": true, "kinetic_energy": "O 45%, Y 31%, Ti 24%"}, {"frequency_cm-1": 146, "symmetry": "B2 (∥ b)", "relative_intensity": 10, "raman_active": true, "kinetic_energy": "Y 77%"}, {"frequency_cm-1": 155, "symmetry": "B2 (∥ b)", "relative_intensity": 14, "raman_active": true, "kinetic_energy": "Y 63%, O 31%"}, {"frequency_cm-1": 155, "symmetry": "B1 (∥ a)", "relative_intensity": 4, "raman_active": true, "kinetic_energy": "Y 37%, O 35%, Ti 28%"}, {"frequency_cm-1": 168, "symmetry": "A1 (∥ c)", "relative_intensity": 2, "raman_active": true, "kinetic_energy": "O 56%, Ti 35%"}, {"frequency_cm-1": 177, "symmetry": "B1 (∥ a)", "relative_intensity": 5, "raman_active": true, "kinetic_energy": "Ti 45%, Y 30%, O 25%"}, {"frequency_cm-1": 187, "symmetry": "A2", "relative_intensity": null, "raman_active": true, "kinetic_energy": "Ti 73%, O 23%"}, {"frequency_cm-1": 193, "symmetry": "A1 (∥ c)", "relative_intensity": 26, "raman_active": true, "kinetic_energy": "O 41%, Y 33%, Ti 25%"}, {"frequency_cm-1": 197, "symmetry": "B2 (∥ b)", "relative_intensity": 6, "raman_active": true, "kinetic_energy": "O 38%, Y 37%, Ti 25%"}, {"frequency_cm-1": 203, "symmetry": "A1 (∥ c)", "relative_intensity": 9, "raman_active": true, "kinetic_energy": "O 50%, Ti 31%, Y 19%"}, {"frequency_cm-1": 220, "symmetry": "B1 (∥ a)", "relative_intensity": 4, "raman_active": true, "kinetic_energy": "O 79%"}, {"frequency_cm-1": 226, "symmetry": "B2 (∥ b)", "relative_intensity": 0, "raman_active": true, "kinetic_energy": "O 39%, Ti 32%, Y 28%"}, {"frequency_cm-1": 233, "symmetry": "A1 (∥ c)", "relative_intensity": 2, "raman_active": true, "kinetic_energy": "O 71%, Ti 26%"}, {"frequency_cm-1": 253, "symmetry": "B2 (∥ b)", "relative_intensity": 3, "raman_active": true, "kinetic_energy": "O 67%, Ti 23%"}, {"frequency_cm-1": 255, "symmetry": "A1 (∥ c)", "relative_intensity": 14, "raman_active": true, "kinetic_energy": "O 56%, Y 31%"}, {"frequency_cm-1": 258, "symmetry": "A2", "relative_intensity": null, "raman_active": true, "kinetic_energy": "O 49%, Ti 49%"}, {"frequency_cm-1": 268, "symmetry": "B2 (∥ b)", "relative_intensity": 0, "raman_active": true, "kinetic_energy": "O 63%, Y 22%"}, {"frequency_cm-1": 284, "symmetry": "A2", "relative_intensity": null, "raman_active": true, "kinetic_energy": "O 84%"}, {"frequency_cm-1": 295, "symmetry": "A1 (∥ c)", "relative_intensity": 0, "raman_active": true, "kinetic_energy": "O 87%"}, {"frequency_cm-1": 296, "symmetry": "B1 (∥ a)", "relative_intensity": 37, "raman_active": true, "kinetic_energy": "O 74%, Ti 24%"}, {"frequency_cm-1": 301, "symmetry": "B2 (∥ b)", "relative_intensity": 0, "raman_active": true, "kinetic_energy": "O 96%"}, {"frequency_cm-1": 316, "symmetry": "B1 (∥ a)", "relative_intensity": 100, "raman_active": true, "kinetic_energy": "O 55%, Ti 45%"}, {"frequency_cm-1": 324, "symmetry": "A2", "relative_intensity": null, "raman_active": true, "kinetic_energy": "O 94%"}, {"frequency_cm-1": 324, "symmetry": "A1 (∥ c)", "relative_intensity": 1, "raman_active": true, "kinetic_energy": "O 84%"}, {"frequency_cm-1": 338, "symmetry": "B2 (∥ b)", "relative_intensity": 1, "raman_active": true, "kinetic_energy": "O 67%, Ti 31%"}, {"frequency_cm-1": 369, "symmetry": "A1 (∥ c)", "relative_intensity": 6, "raman_active": true, "kinetic_energy": "O 88%"}, {"frequency_cm-1": 376, "symmetry": "B2 (∥ b)", "relative_intensity": 34, "raman_active": true, "kinetic_energy": "O 62%, Ti 33%"}, {"frequency_cm-1": 386, "symmetry": "B2 (∥ b)", "relative_intensity": 15, "raman_active": true, "kinetic_energy": "O 75%, Ti 22%"}, {"frequency_cm-1": 387, "symmetry": "A1 (∥ c)", "relative_intensity": 47, "raman_active": true, "kinetic_energy": "O 78%, Ti 21%"}, {"frequency_cm-1": 398, "symmetry": "A1 (∥ c)", "relative_intensity": 25, "raman_active": true, "kinetic_energy": "O 69%, Ti 30%"}, {"frequency_cm-1": 399, "symmetry": "B1 (∥ a)", "relative_intensity": 34, "raman_active": true, "kinetic_energy": "O 97%"}, {"frequency_cm-1": 401, "symmetry": "A2", "relative_intensity": null, "raman_active": true, "kinetic_energy": "O 92%"}, {"frequency_cm-1": 442, "symmetry": "A2", "relative_intensity": null, "raman_active": true, "kinetic_energy": "O 96%"}, {"frequency_cm-1": 444, "symmetry": "A1 (∥ c)", "relative_intensity": 1, "raman_active": true, "kinetic_energy": "O 72%, Ti 26%"}, {"frequency_cm-1": 448, "symmetry": "B1 (∥ a)", "relative_intensity": 23, "raman_active": true, "kinetic_energy": "O 96%"}, {"frequency_cm-1": 453, "symmetry": "A1 (∥ c)", "relative_intensity": 16, "raman_active": true, "kinetic_energy": "O 91%"}, {"frequency_cm-1": 456, "symmetry": "B2 (∥ b)", "relative_intensity": 19, "raman_active": true, "kinetic_energy": "O 81%, Ti 17%"}, {"frequency_cm-1": 463, "symmetry": "B2 (∥ b)", "relative_intensity": 33, "raman_active": true, "kinetic_energy": "O 75%, Ti 22%"}, {"frequency_cm-1": 490, "symmetry": "B2 (∥ b)", "relative_intensity": 0, "raman_active": true, "kinetic_energy": "O 91%"}, {"frequency_cm-1": 494, "symmetry": "A1 (∥ c)", "relative_intensity": 11, "raman_active": true, "kinetic_energy": "O 83%, Ti 16%"}, {"frequency_cm-1": 517, "symmetry": "B2 (∥ b)", "relative_intensity": 0, "raman_active": true, "kinetic_energy": "O 79%, Ti 19%"}, {"frequency_cm-1": 545, "symmetry": "A1 (∥ c)", "relative_intensity": 36, "raman_active": true, "kinetic_energy": "O 77%, Ti 23%", "motion": "stretches Ti–O"}, {"frequency_cm-1": 567, "symmetry": "B2 (∥ b)", "relative_intensity": 26, "raman_active": true, "kinetic_energy": "O 92%", "motion": "stretches Ti–O"}, {"frequency_cm-1": 579, "symmetry": "A2", "relative_intensity": null, "raman_active": true, "kinetic_energy": "O 96%", "motion": "stretches Ti–O"}, {"frequency_cm-1": 582, "symmetry": "B1 (∥ a)", "relative_intensity": 20, "raman_active": true, "kinetic_energy": "O 97%", "motion": "stretches Ti–O"}, {"frequency_cm-1": 611, "symmetry": "A1 (∥ c)", "relative_intensity": 4, "raman_active": true, "kinetic_energy": "O 89%", "motion": "stretches Ti–O"}, {"frequency_cm-1": 616, "symmetry": "A2", "relative_intensity": null, "raman_active": true, "kinetic_energy": "O 94%", "motion": "stretches Ti–O"}, {"frequency_cm-1": 629, "symmetry": "B2 (∥ b)", "relative_intensity": 2, "raman_active": true, "kinetic_energy": "O 85%", "motion": "stretches Ti–O"}, {"frequency_cm-1": 632, "symmetry": "B1 (∥ a)", "relative_intensity": 43, "raman_active": true, "kinetic_energy": "O 94%", "motion": "stretches Ti–O"}, {"frequency_cm-1": 638, "symmetry": "A1 (∥ c)", "relative_intensity": 12, "raman_active": true, "kinetic_energy": "O 89%", "motion": "stretches Ti–O"}, {"frequency_cm-1": 669, "symmetry": "B2 (∥ b)", "relative_intensity": 6, "raman_active": true, "kinetic_energy": "O 87%", "motion": "stretches Ti–O"}, {"frequency_cm-1": 752, "symmetry": "B2 (∥ b)", "relative_intensity": 14, "raman_active": true, "kinetic_energy": "O 84%, Ti 15%", "motion": "stretches Ti–O"}, {"frequency_cm-1": 776, "symmetry": "A1 (∥ c)", "relative_intensity": 11, "raman_active": true, "kinetic_energy": "O 81%, Ti 19%", "motion": "stretches Ti–O"}, {"frequency_cm-1": 844, "symmetry": "B2 (∥ b)", "relative_intensity": 21, "raman_active": true, "kinetic_energy": "O 80%, Ti 19%", "motion": "stretches Ti–O"}, {"frequency_cm-1": 888, "symmetry": "A1 (∥ c)", "relative_intensity": 4, "raman_active": true, "kinetic_energy": "O 76%, Ti 23%", "motion": "stretches Ti–O"}]}, "structure": {"cell": {"a": 3.704, "b": 25.003, "c": 5.611}, "sites": [["Y", "4a", 0, 0.0472, 0], ["Y", "4a", 0, 0.206, 0.4433], ["Ti", "4a", 0, 0.3377, 0.5011], ["Ti", "4a", 0, 0.4338, 0.0271], ["O", "4a", 0, 0.046, 0.5845], ["O", "4a", 0, 0.1476, 0.0683], ["O", "4a", 0, 0.2771, 0.707], ["O", "4a", 0, 0.2982, 0.235], ["O", "4a", 0, 0.3711, 0.8945], ["O", "4a", 0, 0.4113, 0.3652], ["O", "4a", 0, 0.4789, 0.7551]], "relaxed_in": "r²SCAN", "starting_structure": "a guess, made by putting other elements into another crystal's structure, and relaxing or resizing it with learned potentials"}, "ground_state": {"method": "r²SCAN", "program": "dft", "energy_above_hull_meV_per_atom": 61, "magnetic_order": "none"}, "notes_on_the_results": {"notes": ["The Born charges, as means over directions and each element's atoms, are 4.06 for Y, 4.98 for Ti and −2.58 for O. A line's dipole needn't follow from the mean Born charges, since their principal values run from −4.84 to −1.35 for O.", "The remaining notes are on the crystal's structure and ground state.", "The crystal lies 61 meV per atom above another structure of this formula, one built by analogy with a form of Nd₂Ti₂O₇, in space group P2_1.", "Another structure of this formula, a measured one (COD 4030878) in space group Fd-3m, lies 52 meV per atom below the crystal."]}, "run_times": {"this_property": ["r²SCAN DFPT Γ-point phonons, permittivity and Born charges with their ground state (22 atoms, 48 k-points, further k-points of its own for the field's response): 82 s on 16 vCPUs (Intel Xeon).", "r²SCAN DFPT Γ-point phonons with their ground state (22 atoms, 160 k-points): 3.1 min on 16 vCPUs (Intel Xeon).", "Together these used 71 vCPU-minutes."]}}